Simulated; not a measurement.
{"formula": "Y2Ni4AlGe3", "space_group": "P-4m2", "property": "electric field gradients and quadrupole couplings", "method": {"name": "r²SCAN", "program": "our DFT code", "known_error": "In our tests on 74 crystals, 83 quadrupole couplings of various elements lay typically 10% from the measured ones, and within 25% four times in five, though small ones can be far off."}, "notes": ["The gradients are for atoms at rest. Vzz is the tensor's principal value of largest size. A coupling is the size of eQVzz/h, for the isotope's tabulated quadrupole moment Q (Stone, IAEA, INDC(NDS)-0833, 2021). A site's number counts its element's sites in the structure's order."], "caution": "Some of these results are doubtful; see the notes after them.", "structure": {"cell": {"a": 4, "c": 9.843}, "sites": [["Y", "2g", 0, 0.5, 0.2476], ["Ni", "1a", 0, 0, 0], ["Ni", "1b", 0.5, 0.5, 0], ["Ni", "2g", 0, 0.5, 0.6339], ["Al", "1c", 0.5, 0.5, 0.5], ["Ge", "1d", 0, 0, 0.5], ["Ge", "2g", 0, 0.5, 0.8705]], "relaxed_in": "r²SCAN", "starting_structure": "a calculated one from the Alexandria database"}, "values": {"sites": {"Y": {"Vzz_1e21_V_per_m2": 3.16, "asymmetry": 0.92}, "Ni1": {"Vzz_1e21_V_per_m2": 0.14, "asymmetry": 0.0, "isotope": "61Ni", "quadrupole_coupling_size_MHz": 0.549, "highest_NQR_line_MHz": 0.275}, "Ni2": {"Vzz_1e21_V_per_m2": 0.15, "asymmetry": 0.0, "isotope": "61Ni", "quadrupole_coupling_size_MHz": 0.58, "highest_NQR_line_MHz": 0.29}, "Ni3": {"Vzz_1e21_V_per_m2": -1.33, "asymmetry": 0.3, "isotope": "61Ni", "quadrupole_coupling_size_MHz": 5.22, "highest_NQR_line_MHz": 2.65}, "Al": {"Vzz_1e21_V_per_m2": -1.95, "asymmetry": 0.0, "Vzz_axis": "along c", "isotope": "27Al", "quadrupole_coupling_size_MHz": 6.91, "highest_NQR_line_MHz": 2.07}, "Ge1": {"Vzz_1e21_V_per_m2": -3.11, "asymmetry": 0.0, "isotope": "73Ge", "quadrupole_coupling_size_MHz": 14.7, "highest_NQR_line_MHz": 2.45}, "Ge2": {"Vzz_1e21_V_per_m2": 0.23, "asymmetry": 0.42, "isotope": "73Ge", "quadrupole_coupling_size_MHz": 1.09, "highest_NQR_line_MHz": 0.178}}}, "ground_state": {"method": "r²SCAN", "program": "our DFT code", "energy_above_hull_meV_per_atom": 13, "magnetic_order": "none"}, "notes_on_the_results": {"notes": ["By Löwdin's projections, Al's p orbital along the axis of Vzz holds 0.94 electrons, and the two across it 0.72 each on average. These counts move charge from anions to cations, so they compare only between sites with like neighbours, and to about 0.03 electron. In our tests such counts followed large changes of a gradient, but not always those of about 10%.", "The gradient at Ni1, Ni2 and Ni3 is less sure than the known error says. In our repeats of gradients over 0.3 × 10²¹ V/m² that passed our other checks, our DFT code's and VASP's sizes differed by over a quarter at 17 of 48 sites of Ni and 12 of 44 of Ir, against 4% of all others.", "At Y, Ni1, Ni2, Ni3, Ge1 and Ge2, a coarser mesh of k-points may change the gradient by up to a quarter, or by 0.04 × 10²¹ V/m² where it is small.", "Where the asymmetry is near 1, Vzz's sign and axis say little."]}, "run_times": {"this_property": ["Our DFT code, r²SCAN single point with electric field gradients (10 atoms, 2,560 k-points): 41 s on 16 vCPUs (AMD EPYC).", "Our DFT code, r²SCAN single point with electric field gradients (10 atoms, 1,152 k-points): 87 s on 4 vCPUs (AMD EPYC).", "Our DFT code, r²SCAN single point (10 atoms, 588 k-points): 54 s on 4 vCPUs (AMD EPYC).", "Together these used 20 vCPU-minutes."]}}